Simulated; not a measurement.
{"title": "Selective deposition: binding and first reactions of HCOOH [formic acid] on methylated amorphous SiO₂ (a model of SiOCH), with 2.8 Si–CH₃ and 1.4 OH per nm²", "notation": "A star marks what is bound to the surface.", "series": [{"series": "Selective deposition: HCOOH [formic acid] on each surface", "what_changes": "the surface"}, {"series": "Selective deposition: each inhibitor on methylated amorphous SiO₂ (a model of SiOCH), with 2.8 Si–CH₃ and 1.4 OH per nm²", "what_changes": "the inhibitor"}], "method": {"slab": "The slab was cut from a glass that the learned potential PET-MAD-S 1.6 quenched from the melt, and that r²SCAN+rVV10 relaxed to zero stress. Its lower part is held, and the cut bonds there are capped with H or OH. That potential chose which silanols to condense, and CH₃ then took the place of four of the six OH that were left. One OH lies in the open, and the other is sheltered, on a Si that also bears a CH₃. r²SCAN+rVV10 relaxed that, and found none of a learned potential's annealed forms lower. For this record DFT relaxed all but the 34 held atoms of the slab's 109 (Si₂₉C₄H₂₀O₅₆), in a periodic cell of 12.05 by 12.04 Å at 91° (1.45 nm²) that is 30 Å high.", "dft": "Plane-wave PAW DFT, with a cutoff of 540 eV (around which the plane waves fade out), the Γ point alone, Gaussian smearing of 0.01 eV and a dipole correction. Each gas is one molecule in a box, at the same cutoff. Structures were converged on r²SCAN+rVV10's own forces, to 0.03 eV/Å unless a doubt says otherwise, by our optimiser, in which a learned potential only chooses the next point. Each energy is then a single point with a search for lower electronic states, magnetic ones included. The values in HSE06-D3(BJ), optB88-vdW, rev-vdW-DF2 and ωB97M-V are such single points on r²SCAN+rVV10's structures, and not those methods' own minima or saddles.", "search_for_poses": "Poses of the whole molecule were proposed by the learned potential PET-MAD-S 1.6.0 and another learned potential, from 208 starts and by brief heating. DFT relaxed 7 of the lowest. The bound state is the lowest that stayed whole, of those and of the reactions' own starts, and a lower one may exist.", "search_for_reactions": "The sorts of reaction were chosen by rule, from the molecule's groups and the face's sites. Each was searched with the potential PET-MAD (PET-MAD-S 1.6, learned from r²SCAN without spin), with D3(BJ) added, from many docked starts at a few sites of each kind and from the lowest poses, by climbing from half-made bonds and by driving them. A second search with a learned potential proposed further paths. DFT followed the likeliest paths of the likeliest sorts, going by their tops and by how firmly their products are held. A product is its own path's, and a lower one may lie at another site. A saddle has a negative curvature in DFT, and was followed down on both sides. No barrier was searched for between the gas, the bound state and a path's own start. A lower path, or another reaction altogether, may exist.", "warnings": "The optimiser's points go through the program's interface for dynamics, which can warn of a trajectory's energy whenever the search jumps to an unrelated structure. A real change of electronic state at a given structure shows against its single point, and is then listed as a doubt.", "states": "All of these are r²SCAN+rVV10's, unless a key names another method. An atom's number is its place in the cell, and a bonded neighbour is any atom within about 1.3 times the sum of the covalent radii, which at a saddle can be a mere contact. Energies count from the surface before the step, with any arriving gas far away. An imaginary wavenumber is from DFT's curvature along a direction that the optimiser's model gave, so its size is a lower limit. A slab's gap and edges are those of the whole thin slab at its k-points, surface states and underside included, so they aren't the material's own. Where a molecule has no bound empty level, its LUMO is a state of its box. The dipole is the whole cell's, and is positive where its positive end is on top. Lists of vibrations hold the other atoms still, and so can give a smaller imaginary one. Positions are those of the molecule and the atoms that hold it, with the vacuum along +z."}, "known_errors": ["This method's transition states missed our check against measurements: r²SCAN+rVV10 put 18 of 19, mostly of small molecules on silicon and metals, lower against the gas than experiments do, and was off by 0.38 eV on average (76% of their mean size, or 3.7 decades in a rate at 250 °C), and rev-vdW-DF2 by 0.30 eV (59%). A second check judged r²SCAN+rVV10's mean errors by pass marks that we fixed beforehand. Its measurements are mostly of small molecules, and its desorptions mostly of weakly bound ones, near 200 K. The 55 free-energy barriers to desorption from metals were 22% off, mostly too high, which passes, but is no better than guessing one value for all (rev-vdW-DF2 was 30% off, mostly too low, and misses). Without Au and Ag r²SCAN+rVV10's error is 32%, which would miss. The 31 on bare oxides and graphite were 18% off, which passes (rev-vdW-DF2 was 29% off, and misses). The 20 prefactors of desorption were 1.5 decades off, mostly too high, which only just passes, but is no better than guessing one value for all. The 16 free-energy barriers to a first reaction on metals were 26% off, mostly too low, which misses (rev-vdW-DF2 was 26% off, mostly too low, and misses). The 14 free-energy barriers to a layer's decomposition on metals were 51% off, mostly too high, which misses, and is no better than guessing one value for all (rev-vdW-DF2 was 50% off, and misses). The worst was four times too high, in a perfect layer that left its fragments no free site, and 3 more layers gave no value. The 10 chances that a precursor reacts at a collision were 4.2 decades off, too high in 8, which misses, and is no better than guessing one value for all (rev-vdW-DF2 was 4.0 decades off, too high in 8, and misses). About half of those references are our estimates from the dose that saturates a face, whereas the calculation is for its best site. The 12 chances that H₂ or CH₄ reacts at a collision with a metal were 1.6 decades off, too high in 12, which passes (rev-vdW-DF2 was 1.0 decades off, too high in 10, and passes). The 43 full layers' densities were 27% off, which misses. On metals the outcome was right for 42 of 43 molecules that react on heating, and 18 of 27 that leave whole, which misses. Another 5 of its slowest cases hadn't ended. No rate was checked for a precursor of Mo, Ru or Hf, on a native oxide, or for any precursor on a layer.", "In r²SCAN+rVV10, 39 bound states moved by 0.02 eV on average (1% of the binding), and by 0.2 eV at most. The tops of 34 fastest reactions moved by 0.11 eV (11% of the barrier): four were lower by 0.1 to 0.5 eV, and three were higher, the worst by 0.8 and 1.2 eV. Once a slower reaction's top fell by 0.5 eV, which made it the fastest. Both searches share their potentials and their rules for sites, so they can miss the same path.", "Outside the rates, energies are electronic ones, extrapolated to no smearing, with no zero-point, thermal or entropy terms and no spin–orbit coupling. They hold for this slab and coverage, and the slab's size wasn't varied for this case.", "The face is one ideal slab, without steps, defects or impurities other than any that its description names, and it carries one such molecule in each cell.", "These are calculated steps on ideal slabs, and no forecast of whether or where a film grows, even where the methods agree. A rule that we built on such steps called 22 of 50 published cases of selective deposition rightly (44%), where always saying “no selectivity” gets 25.", "The SiOCH slab may not be in its lowest form. "], "doubts": ["This is one patch of 1.5 nm² of one glass, whose sites differ from each other and from other patches'. It has strained small rings, and hollows about 5 Å deep. Its methyls are all on top, where a real low-k film also has them inside, and often pores."], "binding": {"value": {"quantity": "adsorption energy, which is negative where it binds. With its sign turned it's the barrier to desorption, if none lies in the way of adsorption", "eV": {"r²SCAN+rVV10": -0.79, "HSE06-D3(BJ)": -0.77, "optB88-vdW": -0.85, "rev-vdW-DF2": -0.73, "ωB97M-V": -0.77}, "agreement": "The slab's 5 methods with dispersion agree on the sign, and span 0.12 eV, or 15% of r²SCAN+rVV10's value."}, "relaxed_poses_above_the_lowest_in_r²SCAN+rVV10_eV": "0.00 (it reacted), 0.03 (it reacted), 0.40, 0.40, 0.43, 0.65, 0.65. These are the relaxations' own energies, before any search for a lower magnetic state.", "held_by": "1 hydrogen bond between its O and the face's H and 1 hydrogen bond between its H and the face's O", "shortest_distances_Å": {"its O to the face's H": 1.8, "its H to the face's O": 2.13}, "states": {"the surface alone": {"bonded_neighbours_Å": {"O77": "Si69 1.61, Si74 1.62", "H107": "O106 0.96"}, "bader_charges_e": {"O77": -1.68, "H107": 0.61}, "gap_eV": {"r²SCAN+rVV10": 6.29, "HSE06-D3(BJ)": 7.33}, "band_edges_from_the_vacuum_eV": {"r²SCAN+rVV10": {"highest_filled": -7.73, "lowest_empty": -1.43}, "HSE06-D3(BJ)": {"highest_filled": -8.57, "lowest_empty": -1.24}}, "dipole_e_Å": -0.13}, "the free molecule": {"bonded_neighbours_Å": {"O110": "H113 0.97, C111 1.34", "O112": "C111 1.20", "H113": "O110 0.97"}, "bader_charges_e": {"O110": -1.15, "O112": -1.21, "H113": 0.59}, "homo_lumo_gap_eV": {"r²SCAN+rVV10": 6.06, "HSE06-D3(BJ)": 7.47}}, "the bound molecule": {"bonded_neighbours_Å": {"O77": "Si69 1.62, Si74 1.63", "H107": "O106 0.98", "O110": "H113 0.98, C111 1.32", "O112": "C111 1.21", "H113": "O110 0.98"}, "bader_charges_e": {"O77": -1.68, "H107": 0.65, "O110": -1.18, "O112": -1.23, "H113": 0.63, "sum over the atoms from the gas": 0.01}, "gap_eV": {"r²SCAN+rVV10": 6.1, "HSE06-D3(BJ)": 7.27}, "dipole_e_Å": -0.22}}, "vibrations": {"method": "r²SCAN+rVV10, harmonic, with imaginary wavenumbers written as negative", "moving_atoms": "CH3O3", "zero_point_energy_less_the_reactants_eV": 0.06, "wavenumbers_per_cm": [3572, 3391, 3040, 1747, 1406, 1310, 1147, 1061, 987, 961, 783, 697, 640, 501, 322, 179, 140, 105, 100, 62, 31]}, "positions_Å": "Si69 18.20 -0.79 14.41; Si74 19.43 1.87 14.91; O77 18.24 0.74 14.94; O106 11.14 0.91 15.89; H107 12.11 0.83 15.86; O110 15.71 2.15 15.22; C111 14.42 1.95 15.41; O112 13.90 0.88 15.65; H113 16.22 1.32 15.26; H114 13.87 2.89 15.31"}, "reactions": [{"sort": "condensation of its O–H with the face's O–H group", "equation": "OH* + HCOOH → O₂CH* + H₂O", "reacting_bonds": {"where_the_path's_search_began": "in place of an OH bonded to one Si, with the acid's other O binding", "bonds_to_form": ["H113–O106", "Si71–O112"], "bonds_to_break": ["O110–H113", "Si71–O106"]}, "outcome": "One saddle was found on the path.", "doubts": ["Some of these results are doubtful; see the notes after them."], "values": [{"quantity": "barrier, from the bound molecule to the highest saddle", "eV": {"r²SCAN+rVV10": 0.93, "HSE06-D3(BJ)": 1.03, "optB88-vdW": 1.03, "rev-vdW-DF2": 0.97, "ωB97M-V": 1.04}, "agreement": "The slab's 5 methods with dispersion span 0.11 eV, or 12% of r²SCAN+rVV10's value."}, {"quantity": "energy of the highest saddle, from the reactants apart", "eV": {"r²SCAN+rVV10": 0.15, "HSE06-D3(BJ)": 0.26, "optB88-vdW": 0.18, "rev-vdW-DF2": 0.24, "ωB97M-V": 0.28}, "agreement": "The slab's 5 methods with dispersion agree on the sign, and span 0.13 eV, or 87% of r²SCAN+rVV10's value."}, {"quantity": "reaction energy with all the products on the surface, from the reactants apart", "eV": {"r²SCAN+rVV10": -0.32, "HSE06-D3(BJ)": -0.26, "optB88-vdW": -0.33, "rev-vdW-DF2": -0.2, "ωB97M-V": -0.34}, "agreement": "The slab's 5 methods with dispersion agree on the sign, and span 0.14 eV, or 44% of r²SCAN+rVV10's value."}, {"quantity": "reaction energy with the by-product in the gas, from the reactants apart", "eV": {"r²SCAN+rVV10": 0.07, "HSE06-D3(BJ)": 0.09, "optB88-vdW": 0.05, "rev-vdW-DF2": 0.12, "ωB97M-V": 0.03}, "agreement": "The slab's 5 methods with dispersion agree on the sign, and span 0.09 eV, about a value near zero."}, {"quantity": "desorption energy of the by-product, which includes the surface's relaxation afterwards, with no barrier searched for", "eV": {"r²SCAN+rVV10": 0.39, "HSE06-D3(BJ)": 0.34, "optB88-vdW": 0.38, "rev-vdW-DF2": 0.32, "ωB97M-V": 0.37}, "agreement": "The slab's 5 methods with dispersion agree on the sign, and span 0.07 eV, or 18% of r²SCAN+rVV10's value."}], "notes": ["Where two minima follow each other on the path, the saddle between them wasn't located. They can differ in conformation or in bonding."], "states": [{"state": "the path's start", "is": "a minimum", "energy_eV": -0.38, "lengths_Å": {"H113–O106": 1.74, "Si71–O112": 3.16, "O110–H113": 0.99, "Si71–O106": 1.65}, "bonded_neighbours_Å": {"Si71": "O65 1.61, O78 1.62, O66 1.63, O106 1.65", "O106": "H107 0.96, Si71 1.65", "O110": "H113 0.99, C111 1.32", "O112": "C111 1.21", "H113": "O110 0.99"}, "bader_charges_e": {"Si71": 3.36, "O106": -1.42, "O110": -1.2, "O112": -1.24, "H113": 0.64, "sum over the atoms from the gas": -0.02}, "gap_eV": {"r²SCAN+rVV10": 5.65, "HSE06-D3(BJ)": 6.7}, "dipole_e_Å": 0.09}, {"state": "the saddle", "is": "a saddle", "energy_eV": 0.15, "lengths_Å": {"H113–O106": 1.23, "Si71–O112": 1.88, "O110–H113": 1.17, "Si71–O106": 1.78}, "angles_deg": {"O110–H113–O106": 156, "Si71–O106–H113": 112, "O106–Si71–O112": 82}, "imaginary_wavenumber_per_cm": 314, "bonded_neighbours_Å": {"Si71": "O65 1.66, O66 1.66, O78 1.66, O106 1.78, O112 1.88", "O106": "H107 0.96, H113 1.23, Si71 1.78", "O110": "H113 1.17, C111 1.26", "O112": "C111 1.27, Si71 1.88", "H113": "O110 1.17, O106 1.23"}, "bader_charges_e": {"Si71": 3.36, "O106": -1.36, "O110": -1.2, "O112": -1.34, "H113": 0.65}, "gap_eV": {"r²SCAN+rVV10": 5.31, "HSE06-D3(BJ)": 6.68}, "dipole_e_Å": 0.16}, {"state": "intermediate 1", "is": "a minimum", "energy_eV": -0.08, "lengths_Å": {"H113–O106": 0.99, "Si71–O112": 1.71, "O110–H113": 1.72, "Si71–O106": 2.07}}, {"state": "the path's end", "is": "a minimum", "energy_eV": -0.32, "lengths_Å": {"H113–O106": 0.97, "Si71–O112": 1.66, "O110–H113": 3.47, "Si71–O106": 3.69}, "bonded_neighbours_Å": {"Si71": "O78 1.60, O65 1.61, O66 1.63, O112 1.66", "O106": "H107 0.96, H113 0.97", "O110": "C111 1.20", "O112": "C111 1.34, Si71 1.66", "H113": "O106 0.97"}, "bader_charges_e": {"Si71": 3.35, "O106": -1.18, "O110": -1.23, "O112": -1.42, "H113": 0.6}, "gap_eV": {"r²SCAN+rVV10": 5.76, "HSE06-D3(BJ)": 6.89}, "dipole_e_Å": -0.17}, {"state": "the surface after the step", "is": "a minimum", "lengths_Å": {"Si71–O112": 1.67}, "bonded_neighbours_Å": {"Si71": "O78 1.60, O65 1.61, O66 1.63, O112 1.67", "O110": "C111 1.20", "O112": "C111 1.34, Si71 1.67"}, "bader_charges_e": {"Si71": 3.35, "O110": -1.22, "O112": -1.41}, "gap_eV": {"r²SCAN+rVV10": 5.84, "HSE06-D3(BJ)": 7.18}, "band_edges_from_the_vacuum_eV": {"r²SCAN+rVV10": {"highest_filled": -7.24, "lowest_empty": -1.39}, "HSE06-D3(BJ)": {"highest_filled": -8.15, "lowest_empty": -0.97}}, "dipole_e_Å": 0.04}, {"state": "the leaving gas", "is": "a molecule of H₂O", "lengths_Å": {"H113–O106": 0.96}, "bonded_neighbours_Å": {"O106": "H107 0.96, H113 0.96", "H113": "O106 0.96"}, "bader_charges_e": {"O106": -1.13, "H113": 0.57}, "homo_lumo_gap_eV": {"r²SCAN+rVV10": 7.22, "HSE06-D3(BJ)": 7.97}}], "vibrations_at_its_top": {"method": "r²SCAN+rVV10, harmonic, with imaginary wavenumbers written as negative", "moving_atoms": "CH3O4Si", "zero_point_energy_less_the_reactants_eV": -0.01, "wavenumbers_per_cm": [3824, 3095, 1820, 1695, 1390, 1381, 1239, 1096, 1061, 1011, 896, 777, 640, 638, 556, 480, 443, 408, 341, 321, 297, 238, 195, 140, 97, 52, -291]}, "positions_Å": {"the saddle": "O65 10.69 1.75 13.45; O66 10.63 -0.85 13.89; Si71 10.40 0.62 14.62; O78 8.81 1.08 14.80; O106 10.32 0.01 16.29; H107 9.48 -0.39 16.52; O110 12.56 -0.47 16.77; C111 12.93 0.39 15.92; O112 12.16 1.01 15.12; H113 11.40 -0.43 16.68; H114 13.99 0.63 15.87", "the surface after the step": "O65 10.77 1.81 13.42; O66 10.58 -0.81 13.89; Si71 10.27 0.68 14.46; O78 8.74 1.01 14.81; O110 13.10 0.24 15.29; C111 12.33 0.62 16.13; O112 11.03 0.89 15.92; H114 12.60 0.80 17.18"}, "notes_on_the_results": {"doubts": ["Si71–O106 parted between intermediate 1 and the path's end, where no saddle was located, so the saddles given are those of other parts of the step."]}}, {"sort": "scission of its O–H bond", "equation": "HCOOH → O₂CH* + H*, by O–H scission, opening one of the face's Si–O bonds", "reacting_bonds": {"where_the_path's_search_began": "with the molecule's H brought to an O atom bonded to two Si, and its O to a Si atom bonded to one C and three O, across the bond between those", "bonds_to_form": ["H113–O70", "O112–Si72"], "bonds_to_break": ["O110–H113", "O70–Si72"]}, "outcome": "One saddle was found on the path.", "values": [{"quantity": "barrier, from the bound molecule to the highest saddle", "eV": {"r²SCAN+rVV10": 1.66, "HSE06-D3(BJ)": 1.74, "optB88-vdW": 1.65, "rev-vdW-DF2": 1.62, "ωB97M-V": 1.69}, "agreement": "The slab's 5 methods with dispersion span 0.12 eV, or 7% of r²SCAN+rVV10's value."}, {"quantity": "energy of the highest saddle, from the reactants apart", "eV": {"r²SCAN+rVV10": 0.87, "HSE06-D3(BJ)": 0.97, "optB88-vdW": 0.8, "rev-vdW-DF2": 0.89, "ωB97M-V": 0.92}, "agreement": "The slab's 5 methods with dispersion agree on the sign, and span 0.17 eV, or 20% of r²SCAN+rVV10's value."}, {"quantity": "reaction energy with all the products on the surface, from the reactants apart", "eV": {"r²SCAN+rVV10": 0.27, "HSE06-D3(BJ)": 0.27, "optB88-vdW": 0.19, "rev-vdW-DF2": 0.29, "ωB97M-V": 0.28}, "agreement": "The slab's 5 methods with dispersion agree on the sign, and span 0.10 eV, or 37% of r²SCAN+rVV10's value."}], "states": [{"state": "the saddle", "is": "a saddle", "energy_eV": 0.87, "lengths_Å": {"H113–O70": 1.0, "O112–Si72": 1.76, "O110–H113": 1.6, "O70–Si72": 2.27}, "angles_deg": {"O110–H113–O70": 155, "Si72–O70–H113": 103, "O70–Si72–O112": 78}, "imaginary_wavenumber_per_cm": 113, "bonded_neighbours_Å": {"O70": "H113 1.00, Si79 1.65, Si72 2.27", "Si72": "O108 1.64, O60 1.65, O112 1.76, O70 2.27, C102 1.86", "O110": "C111 1.22", "O112": "C111 1.30, Si72 1.76", "H113": "O70 1.00"}, "bader_charges_e": {"O70": -1.5, "Si72": 3.21, "O110": -1.22, "O112": -1.4, "H113": 0.65, "sum over the atoms from the gas": -0.18}, "gap_eV": {"r²SCAN+rVV10": 5.81, "HSE06-D3(BJ)": 6.91}, "dipole_e_Å": -0.04}, {"state": "the path's end", "is": "a minimum", "energy_eV": 0.27, "lengths_Å": {"H113–O70": 0.99, "O112–Si72": 1.71, "O110–H113": 1.67, "O70–Si72": 3.17}, "bonded_neighbours_Å": {"O70": "H113 0.99, Si79 1.61", "Si72": "O108 1.61, O60 1.63, O112 1.71, C102 1.84", "O110": "C111 1.21", "O112": "C111 1.32, Si72 1.71", "H113": "O70 0.99"}, "bader_charges_e": {"O70": -1.5, "Si72": 3.23, "O110": -1.23, "O112": -1.42, "H113": 0.67, "sum over the atoms from the gas": -0.18}, "gap_eV": {"r²SCAN+rVV10": 5.91, "HSE06-D3(BJ)": 7.2}, "dipole_e_Å": -0.14}]}, {"sort": "a reaction in which the face's Si–C bond parts", "equation": "HCOOH → CH₂O₂(CH₃)*, with what it took from the face in brackets", "reacting_bonds": {"where_the_path's_search_began": "as in a pose that reacted while it was relaxed", "bonds_to_form": ["O112–Si69", "C111–C98"], "bonds_to_break": ["Si69–C98"]}, "outcome": "One saddle was found on the path.", "values": [{"quantity": "barrier, from the bound molecule to the highest saddle", "eV": {"r²SCAN+rVV10": 3.1, "HSE06-D3(BJ)": 3.23, "optB88-vdW": 3.23, "rev-vdW-DF2": 3.11, "ωB97M-V": 3.23}, "agreement": "The slab's 5 methods with dispersion span 0.13 eV, or 4% of r²SCAN+rVV10's value."}, {"quantity": "energy of the highest saddle, from the reactants apart", "eV": {"r²SCAN+rVV10": 2.32, "HSE06-D3(BJ)": 2.45, "optB88-vdW": 2.38, "rev-vdW-DF2": 2.38, "ωB97M-V": 2.46}, "agreement": "The slab's 5 methods with dispersion agree on the sign, and span 0.14 eV, or 6% of r²SCAN+rVV10's value."}, {"quantity": "reaction energy with all the products on the surface, from the reactants apart", "eV": {"r²SCAN+rVV10": -1.18, "HSE06-D3(BJ)": -1.15, "optB88-vdW": -1.08, "rev-vdW-DF2": -1.0, "ωB97M-V": -1.19}, "agreement": "The slab's 5 methods with dispersion agree on the sign, and span 0.19 eV, or 16% of r²SCAN+rVV10's value."}], "notes": ["Where two minima follow each other on the path, the saddle between them wasn't located. They can differ in conformation or in bonding."], "states": [{"state": "the saddle", "is": "a saddle", "energy_eV": 2.32, "lengths_Å": {"O112–Si69": 1.8, "C111–C98": 1.97, "Si69–C98": 2.06}, "angles_deg": {"C98–Si69–O112": 82, "Si69–C98–C111": 72}, "imaginary_wavenumber_per_cm": 561, "bonded_neighbours_Å": {"Si69": "O77 1.63, O76 1.64, O58 1.76, O112 1.80, C98 2.06, C111 2.38", "C98": "H100 1.09, H99 1.09, H101 1.09, Si69 2.06", "C111": "H114 1.09, O112 1.31, O110 1.34, Si69 2.38", "O112": "C111 1.31, Si69 1.80"}, "bader_charges_e": {"Si69": 3.28, "C98": -0.68, "C111": 1.49, "O112": -1.39, "sum over the atoms from the gas": -0.36}, "gap_eV": {"r²SCAN+rVV10": 4.77, "HSE06-D3(BJ)": 5.76}, "dipole_e_Å": -0.03}, {"state": "the path's end", "is": "a minimum", "energy_eV": -1.18, "lengths_Å": {"O112–Si69": 1.62, "C111–C98": 1.5, "Si69–C98": 3.9}, "bonded_neighbours_Å": {"Si69": "O77 1.60, O112 1.62, O76 1.62, O58 1.64", "C98": "H101 1.09, H100 1.09, H99 1.09, C111 1.50", "C111": "H114 1.10, O110 1.40, O112 1.44, C98 1.50", "O112": "C111 1.44, Si69 1.62"}, "bader_charges_e": {"Si69": 3.34, "C98": 0.05, "C111": 1.04, "O112": -1.4, "sum over the atoms from the gas": -0.93}, "gap_eV": {"r²SCAN+rVV10": 5.62, "HSE06-D3(BJ)": 6.69}, "dipole_e_Å": -0.14}]}], "rates": {"about": "Rates are by transition-state theory, from each named method's energies on r²SCAN+rVV10's structures, with a value for each temperature. The spread is the range of the methods' logarithms. rev-vdW-DF2 and optB88-vdW are close kin, so their agreement shows little. Gases are ideal, with their translation, rigid rotation, symmetry number and spin. Calculated vibrations are r²SCAN+rVV10's harmonic ones, of the whole molecule and of the surface's light atoms that it engages. A small imaginary one counts as real, and any under 50 cm⁻¹ is raised to that. Estimated vibrations come from a rule of ours, which turns a gas's rigid motions into soft vibrations and is fitted to calculated ones, so their prefactors are only typical ones. On 919 calculated states, most of them outside that fit, it misses the free energy's thermal part by 12% on average (about 13-fold in a rate at 280 °C), and by far more with bulky ligands, so it's shifted to match a like calculated state where there is one. Every site is taken to cover 0.2 nm², to match the calculated one, to ignore its neighbours and to trap each molecule that strikes it while it's empty. Desorption follows from that by detailed balance. “At once” marks a constant over kT/h, about 10¹³ s⁻¹, where this theory fails and no spread is given. A reaction's rate is how fast an unreacted site is converted for good, if that were its only reaction. A product can fall back until its by-product leaves, or until a further step uses it up, which is assumed to take a second. Only the time that a site spends unreacted is counted, so a rate can exceed that step's. The rate includes the wait for a molecule, so it can't exceed the collisions, and methods that all reach that limit may still differ on the barrier. Tunnelling, other conformers and a weakly bound molecule's free gliding are left out, so the spread isn't the whole error. These are single steps on an ideal face, and not rates of growth.", "celsius": [150, 250, 350, 450], "gas_pressure_Pa": 10, "log10_collisions_with_a_site_per_second": [4.6, 4.5, 4.5, 4.5], "the_whole_molecule": {"vibrations": "calculated", "entropy_of_adsorption_J_per_mol_K_at_250_C_and_1_bar": -159, "desorption": {"log10_prefactor_per_second_at_250_C": 16.6, "arrhenius_activation_energy_eV_at_250_C": {"r²SCAN+rVV10": 0.68, "rev-vdW-DF2": 0.62, "optB88-vdW": 0.75, "HSE06-D3(BJ)": 0.67, "ωB97M-V": 0.66}, "log10_rate_constant_per_second": {"r²SCAN+rVV10": [8.5, 10.0, 11.1, 11.8], "rev-vdW-DF2": [9.2, 10.6, 11.6, 12.2], "optB88-vdW": [7.7, 9.4, 10.6, 11.4], "HSE06-D3(BJ)": [8.6, 10.2, 11.2, 11.9], "ωB97M-V": [8.7, 10.2, 11.2, 11.9], "spread": [1.5, 1.2, 1.0, 0.8]}}, "log10_share_of_sites_taken_if_it_did_not_react": {"r²SCAN+rVV10": [-3.9, -5.5, -6.6, -7.3], "rev-vdW-DF2": [-4.6, -6.1, -7.1, -7.8], "optB88-vdW": [-3.1, -4.9, -6.1, -6.9], "HSE06-D3(BJ)": [-4.1, -5.7, -6.7, -7.5], "ωB97M-V": [-4.1, -5.7, -6.7, -7.5], "spread": [1.5, 1.2, 1.0, 0.9]}}, "reactions": [{"equation": "OH* + HCOOH → O₂CH* + H₂O", "vibrations": "calculated", "over_its_transition_state_from_the_bound_molecule": {"log10_prefactor_per_second_at_250_C": 11.4, "arrhenius_activation_energy_eV_at_250_C": {"r²SCAN+rVV10": 0.85, "rev-vdW-DF2": 0.88, "optB88-vdW": 0.95, "HSE06-D3(BJ)": 0.95, "ωB97M-V": 0.96}, "log10_rate_constant_per_second": {"r²SCAN+rVV10": [1.2, 3.2, 4.5, 5.5], "rev-vdW-DF2": [0.9, 2.9, 4.2, 5.2], "optB88-vdW": [0.1, 2.2, 3.7, 4.8], "HSE06-D3(BJ)": [0.1, 2.2, 3.7, 4.8], "ωB97M-V": [-0.1, 2.1, 3.6, 4.7], "spread": [1.3, 1.1, 0.9, 0.8]}}, "log10_reverse_rate_constant_per_second": {"r²SCAN+rVV10": [5.9, 6.7, 7.3, 7.7], "rev-vdW-DF2": [6.2, 7.0, 7.5, 7.9], "optB88-vdW": [5.3, 6.3, 6.9, 7.4], "HSE06-D3(BJ)": [5.3, 6.2, 6.9, 7.4], "ωB97M-V": [4.1, 5.3, 6.1, 6.7], "spread": [2.1, 1.7, 1.4, 1.2]}, "desorption_of_its_by_product": {"log10_prefactor_per_second_at_250_C": 14.9, "arrhenius_activation_energy_eV_at_250_C": {"r²SCAN+rVV10": 0.27, "rev-vdW-DF2": 0.2, "optB88-vdW": 0.26, "HSE06-D3(BJ)": 0.23, "ωB97M-V": 0.25}, "log10_rate_constant_per_second": {"r²SCAN+rVV10": [11.6, 12.2, 12.7, 12.9], "rev-vdW-DF2": [12.4, 12.9, "at once", "at once"], "optB88-vdW": [11.7, 12.3, 12.7, 13.0], "HSE06-D3(BJ)": [12.1, 12.7, 13.0, "at once"], "ωB97M-V": [11.8, 12.4, 12.8, 13.1], "spread": [0.8, 0.7, null, null]}}, "log10_chance_that_a_colliding_molecule_reacts_before_it_leaves": {"r²SCAN+rVV10": [-7.2, -6.9, -6.6, -6.4], "rev-vdW-DF2": [-8.3, -7.7, -7.3, -7.0], "optB88-vdW": [-7.7, -7.2, -6.9, -6.6], "HSE06-D3(BJ)": [-8.6, -8.0, -7.5, -7.2], "ωB97M-V": [-8.8, -8.1, -7.6, -7.3], "spread": [1.6, 1.2, 1.0, 0.9]}, "log10_rate_per_site_per_second_if_it_were_the_only_reaction": {"r²SCAN+rVV10": [-2.6, -2.3, -2.1, -1.9], "rev-vdW-DF2": [-3.7, -3.2, -2.8, -2.5], "optB88-vdW": [-3.1, -2.7, -2.4, -2.1], "HSE06-D3(BJ)": [-4.0, -3.4, -3.0, -2.7], "ωB97M-V": [-4.2, -3.6, -3.1, -2.8], "spread": [1.6, 1.3, 1.0, 0.9]}}, {"equation": "HCOOH → O₂CH* + H*, by O–H scission, opening one of the face's Si–O bonds", "note": "By r²SCAN+rVV10 at 150 °C its product mostly falls back, so its rate rests on the assumed further step, and would be higher if that is quicker.", "vibrations": "calculated and estimated", "over_its_transition_state_from_the_bound_molecule": {"log10_prefactor_per_second_at_250_C": 11.4, "log10_rate_constant_per_second": {"r²SCAN+rVV10": [-8.1, -4.4, -1.8, 0.0], "rev-vdW-DF2": [-7.5, -3.9, -1.5, 0.3], "optB88-vdW": [-7.9, -4.2, -1.7, 0.1], "HSE06-D3(BJ)": [-9.0, -5.1, -2.5, -0.5], "ωB97M-V": [-8.4, -4.6, -2.1, -0.2], "spread": [1.5, 1.2, 1.0, 0.8]}}, "log10_rate_per_site_per_second_if_it_were_the_only_reaction": {"r²SCAN+rVV10": [-17.7, -17.1, -16.7, -16.3], "rev-vdW-DF2": [-18.0, -17.3, -16.9, -16.5], "optB88-vdW": [-16.8, -16.3, -16.0, -15.8], "HSE06-D3(BJ)": [-17.8, -17.1, -16.7, -16.4], "ωB97M-V": [-17.9, -17.2, -16.8, -16.4], "spread": [1.2, 1.0, 0.9, 0.7]}}, {"equation": "HCOOH → CH₂O₂(CH₃)*, with what it took from the face in brackets", "vibrations": "calculated and estimated", "over_its_transition_state_from_the_bound_molecule": {"log10_prefactor_per_second_at_250_C": 11.4, "log10_rate_constant_per_second": {"r²SCAN+rVV10": [-25.3, -18.3, -13.5, -10.0], "rev-vdW-DF2": [-25.3, -18.3, -13.5, -10.1], "optB88-vdW": [-26.7, -19.4, -14.5, -10.9], "HSE06-D3(BJ)": [-26.7, -19.4, -14.5, -10.9], "ωB97M-V": [-26.7, -19.4, -14.5, -10.9], "spread": [1.4, 1.1, 1.0, 0.9]}}, "log10_rate_per_site_per_second_if_it_were_the_only_reaction": {"r²SCAN+rVV10": [-29.1, -23.8, -20.1, -17.4], "rev-vdW-DF2": [-29.9, -24.4, -20.6, -17.8], "optB88-vdW": [-29.9, -24.3, -20.6, -17.8], "HSE06-D3(BJ)": [-30.8, -25.1, -21.2, -18.4], "ωB97M-V": [-30.8, -25.1, -21.2, -18.4], "spread": [1.7, 1.3, 1.1, 1.0]}}]}, "run_times": ["placing of the adsorbate's starts, by geometry alone: 2 s on 4 vCPUs (Intel Xeon).", "relaxations with a learned potential, and not DFT, 2 runs (114 atoms): 1 to 44 s each on one shared H100.", "anneals by molecular dynamics, and relaxations with a learned potential, and not DFT, 4 runs (111 to 114 atoms): 38 to 80 s each on one shared H100.", "search for poses with the learned potential PET-MAD-S 1.6.0 and D3 (114 atoms): 1,070 s on 16 vCPUs (AMD EPYC).", "r²SCAN+rVV10 relaxation, with the learned potential PET-MAD choosing the steps, 14 runs (109 to 114 atoms): 32 to 137 s each on 16 vCPUs (AMD EPYC, Intel Xeon).", "r²SCAN+rVV10 single point, with a search for lower electronic states, 20 runs (109 to 114 atoms): 43 to 176 s each on 16 vCPUs (AMD EPYC, Intel Xeon).", "r²SCAN+rVV10 relaxation of a molecule in the DFT code, with the learned potential PET-MAD choosing the steps, 2 runs (3 to 5 atoms): 20 to 24 s each on 8 vCPUs (AMD EPYC).", "r²SCAN+rVV10 single point of a molecule in the DFT code, with a search for lower electronic states, 2 runs (3 to 5 atoms): 20 to 67 s each on 8 vCPUs (AMD EPYC, Intel Xeon).", "search for the step's paths with the learned potential PET-MAD and D3(BJ), 2 runs (114 atoms): 3,169 to 3,639 s each on 32 vCPUs (AMD EPYC).", "first guesses at the step's saddles with the learned potential PET-MAD and D3(BJ), 2 runs (114 atoms): 322 to 349 s each on 16 vCPUs (AMD EPYC, Intel Xeon).", "searches for saddles and their ends with a learned potential, and not DFT, 6 runs (114 atoms): 23 to 221 s each on one shared H100.", "turning groups about their bonds, with no energies, 2 runs: 2 s each on 4 vCPUs (AMD EPYC).", "checks of the proposed structures with the learned potential PET-MAD and D3(BJ), 2 runs (114 atoms): 159 to 182 s each on 8 vCPUs (AMD EPYC).", "r²SCAN+rVV10 search for saddles and their ends in the DFT code, with the learned potential PET-MAD choosing the steps, 3 runs (114 atoms): 490 to 906 s each on 32 vCPUs (AMD EPYC).", "rev-vdW-DF2 single point of a molecule in the DFT code, with a search for lower electronic states, 2 runs (3 to 5 atoms): 15 to 16 s each on 8 vCPUs (AMD EPYC).", "optB88-vdW single point of a molecule in the DFT code, with a search for lower electronic states, 2 runs (3 to 5 atoms): 12 to 45 s each on 8 vCPUs (AMD EPYC, Intel Xeon).", "HSE06-D3(BJ) single point of a molecule in the DFT code, with a search for lower electronic states, 2 runs (3 to 5 atoms): 14 to 17 s each on 8 vCPUs (AMD EPYC).", "ωB97M-V single point of a molecule in the DFT code, with a search for lower electronic states, 2 runs (3 to 5 atoms): 33 to 41 s each on 8 vCPUs (AMD EPYC).", "rev-vdW-DF2 single point, with a search for lower electronic states, 2 runs (109 to 114 atoms): 36 to 42 s each on 16 vCPUs (AMD EPYC).", "optB88-vdW single point, with a search for lower electronic states, 2 runs (109 to 114 atoms): 33 to 50 s each on 16 vCPUs (AMD EPYC).", "HSE06-D3(BJ) single point, with a search for lower electronic states (109 atoms): 15 s on one H200.", "ωB97M-V single point, with a search for lower electronic states (109 atoms): 31 s on one H200.", "rev-vdW-DF2 single points on 4 structures in the DFT code, with a search for lower electronic states, 2 runs (114 atoms): 193 to 264 s each on 16 vCPUs (AMD EPYC, Intel Xeon).", "optB88-vdW single points on 4 structures in the DFT code, with a search for lower electronic states, 2 runs (114 atoms): 216 to 291 s each on 16 vCPUs (Intel Xeon).", "HSE06-D3(BJ) single points on 4 structures in the DFT code, with a search for lower electronic states (114 atoms): 54 s on one H100.", "ωB97M-V single points on 4 structures in the DFT code, with a search for lower electronic states (114 atoms): 107 s on one H100.", "rev-vdW-DF2 single points on 3 structures in the DFT code, with a search for lower electronic states (114 atoms): 530 s on 16 vCPUs (Intel Xeon).", "optB88-vdW single points on 3 structures in the DFT code, with a search for lower electronic states (114 atoms): 414 s on 16 vCPUs (Intel Xeon).", "HSE06-D3(BJ) single points on 3 structures in the DFT code, with a search for lower electronic states (114 atoms): 57 s on one H100.", "ωB97M-V single points on 3 structures in the DFT code, with a search for lower electronic states (114 atoms): 1,443 s on 16 vCPUs (AMD EPYC).", "HSE06-D3(BJ) single points on 4 structures in the DFT code, with a search for lower electronic states (114 atoms): 864 s on 16 vCPUs (AMD EPYC).", "ωB97M-V single points on 4 structures in the DFT code, with a search for lower electronic states (114 atoms): 2,079 s on 16 vCPUs (AMD EPYC).", "r²SCAN+rVV10 force constants by finite differences in the DFT code, 10 runs (109 to 114 atoms): 136 to 738 s each on 16 vCPUs (AMD EPYC, Intel Xeon).", "r²SCAN+rVV10 force constants by finite differences in the DFT code, 2 runs (3 to 5 atoms): 75 to 81 s each on 8 vCPUs (AMD EPYC).", "HSE06-D3(BJ) single point, with a search for lower electronic states (114 atoms): 304 s on 16 vCPUs (AMD EPYC).", "ωB97M-V single point, with a search for lower electronic states (114 atoms): 673 s on 16 vCPUs (AMD EPYC)."]}